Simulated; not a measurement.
{"formula": "Ag6MgF8", "space_group": "R-3", "property": "Bader charges", "method": {"name": "r²SCAN, with Bader's analysis of the density", "program": "our DFT code", "known_error": "In our tests on over 100 crystals, our DFT code's and VASP's mean charges of an element differed by 0.01 e in the median, and by about 0.3 e at most, in perchlorates, where our DFT code's match a calculation with all the electrons."}, "notes": ["Sites are numbered by element in the order of the structure's list, and are given only where an element's atoms differ by 0.05 e or more.", "A Bader charge is not an oxidation state: in a salt it's usually smaller, and in an alloy it also counts how the atoms share the space.", "Our own script averages the atoms' charges, and gives any maximum of the density on a bond between two like atoms of a non-metal or metalloid to those atoms.", "The remaining notes are on the crystal's structure and ground state.", "r²SCAN puts Cu's and Ag's filled d levels too high, so such a compound's gap is typically 1 to 2 eV too narrow, and can close."], "values": {"mean_charges_e": {"Ag": 0.74, "Mg": 1.79, "F": -0.78}, "charges_of_unlike_sites_e": {"F1": -0.73, "F2": -0.8}, "mean_basin_volumes_Å3": {"Ag": 17.1, "Mg": 4.4, "F": 12.0}}, "structure": {"cell": {"a": 7.069, "c": 14.085}, "sites": [["Ag", "18f", 0.0004, 0.4228, 0.9063], ["Mg", "3a", 0, 0, 0], ["F", "6c", 0, 0, 0.3508], ["F", "18f", 0.0296, 0.7875, 0.9191]], "relaxed_in": "r²SCAN", "starting_structure": "a calculated one from the Alexandria database"}, "ground_state": {"method": "r²SCAN", "program": "our DFT code", "energy_above_hull_meV_per_atom": 24, "magnetic_order": "none"}, "run_times": {"this_property": ["Our DFT code, r²SCAN single point with Bader charges (15 atoms, 6×6×6 k-mesh): 25 s on 4 vCPUs (AMD EPYC)."]}}